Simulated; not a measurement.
{"title": "La dissolved in CsCl-type RuSi", "series": ["Guests in CsCl-type RuSi, on the Ru site", "Guests in CsCl-type RuSi, on the Si site", "La in silicides, on a metal's site", "La in silicides, on a non-metal's site"], "method": "Plane-wave PAW DFT in our DFT code, in a neutral periodic cell of the ideal crystal, of fixed size, at 0 K, with no zero-point energy or spin–orbit coupling. The learned potential PET-OMat-S 1.0 proposed starting structures, and gives none of the values. r²SCAN relaxed them with quicker settings: a 2×2×2 k-mesh, a smearing of 0.2 eV, coarser grids, larger cores for a host's late metals, and plane waves that fade out around 390 eV. r²SCAN's energies are single points at those structures, on a 6×6×6 mesh (interpolated from a coarser one) with that cutoff at 450 eV and a search for lower electronic and magnetic states, and are extrapolated from a smearing of 0.1 eV to none. PBEsol, RPBE and optB86b-vdW gave single points on the coarse mesh, with spin only where r²SCAN has moments and with those structures stretched to each one's own lattice, and take r²SCAN's correction for the mesh.", "definitions": "A solution energy is that of putting one guest atom in the crystal, and is positive where that costs energy. The guest comes from double hexagonal close-packed La. A removed host atom goes to a reservoir at either of two limits. Each is where the host meets that pure element (hexagonal close-packed Ru; diamond-cubic Si) or, if that comes first, where the other element's vacancies cost nothing. Each method has its own limits, which are named as in r²SCAN. These are outer bounds, which ignore antisites, the host's other compounds and any that the guest would form. A relaxation volume is by how much the defect would swell a free crystal, from the cell's pressure. The strain energy is roughly what that swelling would take off the solution energy, and hasn't been taken off. A route's highest saddle includes the making of any vacancy, and so is its activation energy in equilibrium, along its easiest direction. Routes and sites that aren't listed aren't compared, and may be lower.", "known_errors": "These solution energies haven't been checked against measurements. In compounds, activation energies were on average 51% off the measured ones, and 9 of 10 were too high. That misses our mark for the values. In tests, a final mesh 1.6 times as dense moved 9 solution energies by 0.03 eV on average (0.9% of their size, and 0.06 eV at most). Cells of twice the size moved 15 solution energies by 0.05 eV on average (1.4% of their size, and 0.19 eV at most). VASP in our DFT code's place moved 9 solution energies by 0.01 eV on average (0.3% of their size, and 0.03 eV at most).", "doubts": ["Some of these results are doubtful; see the notes after them."], "host": {"name": "CsCl-type RuSi", "structure": "CsCl type", "space_group": "Pm-3m (221)", "r²SCAN lattice constants, Å": [2.914, 2.914, 2.914], "r²SCAN bulk modulus, GPa": 279, "supercell": "108 sites, at least 12.36 Å from their images", "formation energy, eV per atom": {"r²SCAN": -0.65, "PBEsol": -0.71, "RPBE": -0.6, "optB86b-vdW": -0.59}, "r²SCAN mean Bader charges, e": {"Ru": -0.78, "Si": 0.78}, "r²SCAN chemical potentials, in eV from the pure elements'": {"Si-rich": {"Ru": -1.3, "Si": 0.0}}}, "sites": {"on the Ru site": {"solution energy, eV": {"against pure Ru": {"r²SCAN": 6.5, "PBEsol": 5.8, "RPBE": 5.5, "optB86b-vdW": 5.4}, "Ru-rich (where Si vacancies cost nothing)": {"r²SCAN": 5.47, "PBEsol": 5.29, "RPBE": 4.77, "optB86b-vdW": 4.83}, "Si-rich": {"r²SCAN": 5.2, "PBEsol": 4.37, "RPBE": 4.3, "optB86b-vdW": 4.23}}, "agreement": "r²SCAN, PBEsol, RPBE and optB86b-vdW put its value against pure Ru from 5.40 to 6.50 eV, a spread of 17% of r²SCAN's value.", "in r²SCAN": {"guest's nearest atoms' distances, Å": {"Si": [2.65, 2.65, 2.65, 2.65, 2.85, 2.85, 2.85, 2.85], "Ru": [2.8, 3.02, 3.02, 3.03, 3.03, 3.26]}, "guest's Bader charge, e": 0.82, "guest's Bader volume, Å³": 16.5, "guest's moment, μB": 0.0, "relaxation volume, Å³": 22.1, "those distances in the perfect crystal, Å": {"Si": [2.52, 2.52, 2.52, 2.52, 2.52, 2.52, 2.52, 2.52], "Ru": [2.91, 2.91, 2.91, 2.91, 2.91, 2.91]}, "guest's distance from the site, Å": 0.31, "largest move of a host atom, Å": 0.3, "strain energy of the fixed cell, eV": 0.32, "atoms around the guest (x y z from it, Å)": "Si 1.65 -1.27 1.64; Si -1.65 -1.27 1.64; Si 1.65 -1.27 -1.65; Si -1.65 -1.27 -1.65; Ru 0.00 -2.80 0.00; Si 1.51 1.88 1.52; Si 1.51 1.88 -1.52; Si -1.51 1.88 1.52; Si -1.51 1.88 -1.52; Ru 2.99 0.37 0.00; Ru -2.99 0.37 0.00; Ru 0.00 0.39 3.00; Ru 0.00 0.39 -3.00; Ru 0.00 3.26 0.00"}}, "on the Si site": {"solution energy, eV": {"against pure Si": {"r²SCAN": 3.28, "PBEsol": 3.21, "RPBE": 3.01, "optB86b-vdW": 2.8}, "Ru-rich (where Si vacancies cost nothing)": {"r²SCAN": 3.01, "PBEsol": 2.29, "RPBE": 2.54, "optB86b-vdW": 2.2}, "Si-rich": {"r²SCAN": 3.28, "PBEsol": 3.21, "RPBE": 3.01, "optB86b-vdW": 2.8}}, "agreement": "r²SCAN, PBEsol, RPBE and optB86b-vdW put its value against pure Si from 2.80 to 3.28 eV, a spread of 15% of r²SCAN's value.", "in r²SCAN": {"guest's nearest atoms' distances, Å": {"Ru": [2.69, 2.69, 2.69, 2.69, 2.69, 2.69, 2.69, 2.69], "Si": [3.01, 3.01, 3.01, 3.01, 3.01, 3.01]}, "guest's Bader charge, e": 1.02, "guest's Bader volume, Å³": 15.1, "guest's moment, μB": 0.0, "relaxation volume, Å³": 17.6, "those distances in the perfect crystal, Å": {"Ru": [2.52, 2.52, 2.52, 2.52, 2.52, 2.52, 2.52, 2.52], "Si": [2.91, 2.91, 2.91, 2.91, 2.91, 2.91]}, "guest's distance from the site, Å": 0.0, "largest move of a host atom, Å": 0.17, "strain energy of the fixed cell, eV": 0.2, "atoms around the guest (x y z from it, Å)": "Ru -1.55 1.55 1.56; Ru 1.55 1.55 -1.56; Ru 1.55 -1.55 1.56; Ru -1.55 -1.55 1.56; Ru 1.55 -1.55 -1.56; Ru 1.55 1.55 1.56; Ru -1.55 -1.55 -1.56; Ru -1.55 1.55 -1.56; Si 0.00 0.00 -3.01; Si 0.00 0.00 3.01; Si 3.01 0.00 0.00; Si -3.01 0.00 0.00; Si 0.00 3.01 0.00; Si 0.00 -3.01 0.00"}}}, "compared": {"Ru-rich (where Si vacancies cost nothing)": {"lowest of these sites": {"r²SCAN": "Si site", "PBEsol": "Si site", "RPBE": "Si site", "optB86b-vdW": "Si site"}, "each route's highest saddle over the guest on its lowest site, or in a pair with a vacancy where that lies lower, eV": {"by Ru vacancies": {"r²SCAN": 5.52, "PBEsol": 6.99, "RPBE": 5.51, "optB86b-vdW": 6.23}, "by Si vacancies": {"r²SCAN": 1.56, "PBEsol": 1.64, "RPBE": 1.41, "optB86b-vdW": 1.41}}, "such a pair's depth under the lowest site, with its vacancy paid for and with no clusters, eV": {"on Si sites": {"r²SCAN": 0.05, "PBEsol": 0.06, "RPBE": 0.12, "optB86b-vdW": 0.12}}, "lowest of these routes": {"r²SCAN": "by Si vacancies", "PBEsol": "by Si vacancies", "RPBE": "by Si vacancies", "optB86b-vdW": "by Si vacancies"}}, "Si-rich": {"lowest of these sites": {"r²SCAN": "Si site", "PBEsol": "Si site", "RPBE": "Si site", "optB86b-vdW": "Si site"}, "each route's highest saddle over the guest on its lowest site, eV": {"by Ru vacancies": {"r²SCAN": 4.65, "PBEsol": 4.17, "RPBE": 3.98, "optB86b-vdW": 4.3}, "by Si vacancies": {"PBEsol": 2.5, "RPBE": 1.76, "optB86b-vdW": 1.89}}, "lowest of these routes": {"r²SCAN": "by Si vacancies", "PBEsol": "by Si vacancies", "RPBE": "by Si vacancies", "optB86b-vdW": "by Si vacancies"}}}, "notes_on_the_results": {"doubts": ["The route by Ru vacancies has doubts, which its own record lists."]}, "run_times": ["r²SCAN relaxation of the perfect supercell, in our DFT code (108 atoms): 90 s on 16 vCPUs (Intel Xeon).", "r²SCAN single points at the full cutoff, on the fine mesh with a search for lower electronic states, and on the coarse mesh, in our DFT code, 3 runs (108 atoms): 41 to 60 s each on one H100.", "single points in PBEsol, RPBE, optB86b-vdW, in our DFT code, 3 runs (108 atoms): 10 to 13 s each on one H100.", "relaxations of a reference crystal or molecule in each functional, in our DFT code, 8 runs (2 to 8 atoms): 6 to 47 s each on 8 vCPUs (AMD EPYC).", "a search for single sites' forms with the learned potential PET-OMat-S 1.0, which only proposes structures, 2 runs (108 atoms): 50 to 56 s each on 4 vCPUs (AMD EPYC).", "r²SCAN relaxations of one site, in our DFT code, 2 runs (108 atoms): 53 to 110 s each on 8 vCPUs (AMD EPYC 9755)."]}